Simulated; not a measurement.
{"material": "amorphous Ta₀.₆Si₀.₄O₂.₃ on 4H-SiC", "family": "amorphous insulators on GaN and silicon carbide", "design": {"channel": "4H-SiC", "host": "Ta", "guest": "Si", "share": 0.4, "nitrogen": 0}, "what": "one cell of amorphous Ta₀.₆Si₀.₄O₂.₃", "formula": "Ta18O69Si12", "method": "Quenched from the melt with the learned potential PET-MAD, which also gave the vibrations, and relaxed with its cell in r²SCAN (our DFT code). The gap with vibrations is from one snapshot, so its difference from the gap at rest is noisy. A gap is at Γ. It passes over one filled level for every 20 anions, and up to as many empty ones that are spread over fewer than ten atoms. The optical permittivity is from r²SCAN in VASP.", "check_against_measurements": {"summary": "Barriers for holes were compared with 18 photoemission values from three groups, mostly of simple oxides on GaN. A change of insulator within one group's values was 0.63 eV off, against 1.03 eV for predicting no change, but among the metal oxides alone it was hardly better than predicting no change. Barriers for electrons failed the same check (1.6 eV off, no better than no change), and oxynitrides, the interface's own dipole and the other properties are unchecked.", "properties": {"barrier for holes": {"bar": "missed, with an error in a change of 0.63 eV, where 0.5 was allowed and predicting no change gives 1.03", "least_change_taken_as_resolved": "0.65 eV"}}, "failed": {"barrier for electrons": "an error in a change of 1.63 eV, against a bar of 0.50 and 1.60 for predicting no change"}}, "known_limit": "Against 12 measured cases on GaN and SiC, ten of this method's conduction edges were within about 0.8 eV, as often high as low. MgO's was about 3 eV too low, and that of an oxide of Al and Ti 1.5 eV too high. So a change in the barrier for electrons between insulators was no better than predicting none.", "caveats": ["By our own rule, a cell is partly crystallised if its cations' strongest Bragg peak is over half a perfect crystal's. Glassy ones have 0.15 to 0.4 of it, and some lie between.", "The hybrid's gaps of these glasses can miss those of real films by about 2 eV either way. Silica's is 9.9 eV against a measured 8.9 (Afanas'ev and Stesmans, 2000), and MgO's barriers on GaN are 2.3 eV for holes and 0.1 for electrons, against a measured 1.2 and 2.8 (Supardan and colleagues, 2019)."], "quench_ps": 13.8, "partly_crystallised": false, "density_g_cm3": 5.008, "optical_permittivity_zz": 3.096, "gap_ev": {"r2scan": 4.241, "hse06": 5.239, "dielectric_dependent_pbe0": 6.698, "dielectric_dependent_pbe0_with_vibrations": 6.437}, "cations": {"Si": {"anions_around": 4.0, "median_bond_angstrom": 1.622}, "Ta": {"anions_around": 5.5, "median_bond_angstrom": 1.952}}, "largest_force_left_ev_angstrom": 0.041, "structure_from_learned_potential": {"lattice_angstrom": [[11.67, 0.0, 0.0], [0.0, 11.67, 0.0], [0.0, 0.0, 11.67]], "sites_fractional": [["O", 0.6936, 0.6895, 0.177], ["Si", 0.1725, 0.2054, 0.0022], ["Ta", 0.5935, 0.7498, 0.0287], ["Si", 0.1908, 0.3293, 0.4454], ["O", 0.8773, 0.614, 0.8134], ["O", 0.0989, 0.7627, 0.5728], ["O", 0.0599, 0.5684, 0.656], ["Si", 0.7391, 0.0994, 0.2405], ["Si", 0.3598, 0.5653, 0.0414], ["O", 0.4964, 0.3296, 0.7731], ["O", 0.2345, 0.822, 0.2566], ["O", 0.7278, 0.2385, 0.2445], ["Ta", 0.9943, 0.7204, 0.687], ["Ta", 0.4649, 0.286, 0.4637], ["O", 0.7718, 0.3485, 0.6816], ["O", 0.5063, 0.2302, 0.9714], ["O", 0.4028, 0.988, 0.2238], ["O", 0.9351, 0.2242, 0.7598], ["Ta", 0.1878, 0.5751, 0.8112], ["O", 0.2022, 0.1139, 0.1043], ["Ta", 0.2836, 0.9539, 0.3401], ["Si", 0.9301, 0.513, 0.8986], ["O", 0.7919, 0.1967, 0.5051], ["O", 0.6913, 0.7584, 0.6935], ["O", 0.475, 0.5528, 0.694], ["O", 0.8921, 0.8246, 0.782], ["O", 0.2419, 0.1092, 0.3197], ["O", 0.8016, 0.48, 0.2545], ["O", 0.3207, 0.6593, 0.4739], ["Ta", 0.7709, 0.5562, 0.115], ["O", 0.1314, 0.3051, 0.0934], ["O", 0.8563, 0.3984, 0.8837], ["Ta", 0.4187, 0.6792, 0.6054], ["O", 0.2861, 0.5753, 0.1594], ["O", 0.2677, 0.6391, 0.672], ["O", 0.0897, 0.1555, 0.906], ["O", 0.8333, 0.0601, 0.3326], ["Ta", 0.1736, 0.6756, 0.2292], ["O", 0.7147, 0.6379, 0.97], ["O", 0.6424, 0.1747, 0.6717], ["O", 0.3987, 0.3765, 0.5808], ["O", 0.4235, 0.8271, 0.6618], ["Ta", 0.7641, 0.7453, 0.8351], ["O", 0.6199, 0.3356, 0.5094], ["O", 0.6227, 0.0267, 0.2661], ["O", 0.4093, 0.4408, 0.0084], ["Si", 0.7074, 0.2647, 0.5906], ["O", 0.6016, 0.9288, 0.5651], ["O", 0.5251, 0.3141, 0.3117], ["Si", 0.5277, 0.9374, 0.2177], ["O", 0.2879, 0.2538, 0.9399], ["O", 0.6532, 0.4398, 0.1041], ["Ta", 0.5627, 0.1803, 0.8188], ["O", 0.2855, 0.0276, 0.622], ["O", 0.0625, 0.0461, 0.7069], ["O", 0.3927, 0.9261, 0.4506], ["O", 0.5963, 0.5325, 0.3214], ["O", 0.1062, 0.7173, 0.8135], ["O", 0.177, 0.4531, 0.5028], ["Ta", 0.6578, 0.3855, 0.2574], ["O", 0.4659, 0.1364, 0.5064], ["O", 0.2804, 0.6131, 0.9381], ["O", 0.1086, 0.631, 0.3711], ["O", 0.3642, 0.2813, 0.1511], ["O", 0.2915, 0.4461, 0.7717], ["Ta", 0.1665, 0.6156, 0.5249], ["Ta", 0.1389, 0.0718, 0.5635], ["Ta", 0.7644, 0.0238, 0.9563], ["O", 0.318, 0.3133, 0.3831], ["O", 0.9082, 0.5453, 0.0333], ["Si", 0.396, 0.3009, 0.0155], ["O", 0.7661, 0.8617, 0.9654], ["O", 0.9957, 0.1061, 0.4856], ["Si", 0.4151, 0.4241, 0.712], ["O", 0.468, 0.655, 0.0572], ["Si", 0.8636, 0.0849, 0.4667], ["O", 0.9024, 0.0397, 0.8764], ["Si", 0.0009, 0.1137, 0.8103], ["O", 0.0641, 0.4907, 0.8773], ["O", 0.4649, 0.0746, 0.7446], ["Ta", 0.6082, 0.6916, 0.3473], ["O", 0.522, 0.8087, 0.2807], ["O", 0.1607, 0.9557, 0.4514], ["O", 0.5678, 0.8985, 0.0901], ["O", 0.6218, 0.0358, 0.8938], ["O", 0.5868, 0.7786, 0.8779], ["O", 0.8287, 0.9708, 0.5414], ["Ta", 0.445, 0.9874, 0.6039], ["O", 0.1798, 0.2281, 0.5408], ["O", 0.7346, 0.2126, 0.8723], ["O", 0.8716, 0.7366, 0.5781], ["Ta", 0.2231, 0.2371, 0.2198], ["Ta", 0.7399, 0.8381, 0.5536], ["Si", 0.8228, 0.2948, 0.7999], ["O", 0.7791, 0.0703, 0.1092], ["O", 0.1174, 0.3115, 0.3283], ["O", 0.0608, 0.6957, 0.1354], ["O", 0.5457, 0.6853, 0.4952], ["O", 0.7341, 0.7736, 0.4021]]}, "structure_after_r2scan": {"lattice_angstrom": [[12.024, 0.499, 0.077], [0.499, 11.248, 0.082], [0.077, 0.082, 11.541]], "sites_fractional": [["O", 0.6748, 0.6853, 0.1842], ["Si", 0.1808, 0.2075, 0.9931], ["Ta", 0.5761, 0.7426, 0.0438], ["Si", 0.1865, 0.3386, 0.4414], ["O", 0.8789, 0.6258, 0.8328], ["O", 0.0659, 0.7795, 0.5733], ["O", 0.067, 0.5711, 0.6604], ["Si", 0.748, 0.0821, 0.2384], ["Si", 0.3504, 0.5659, 0.0376], ["O", 0.4957, 0.3413, 0.7818], ["O", 0.2557, 0.83, 0.2469], ["O", 0.7288, 0.2243, 0.2593], ["Ta", 0.9736, 0.7242, 0.6886], ["Ta", 0.465, 0.2895, 0.4514], ["O", 0.7739, 0.3482, 0.6622], ["O", 0.5106, 0.2165, 0.9716], ["O", 0.4125, 0.0223, 0.2427], ["O", 0.9414, 0.2174, 0.7432], ["Ta", 0.1735, 0.5793, 0.8104], ["O", 0.2083, 0.1081, 0.0962], ["Ta", 0.2983, 0.951, 0.3448], ["Si", 0.9306, 0.507, 0.9072], ["O", 0.8043, 0.1747, 0.503], ["O", 0.6781, 0.7179, 0.702], ["O", 0.4566, 0.5681, 0.7054], ["O", 0.8395, 0.8378, 0.7381], ["O", 0.2157, 0.1015, 0.3252], ["O", 0.7952, 0.4772, 0.2811], ["O", 0.305, 0.684, 0.4773], ["Ta", 0.7664, 0.5416, 0.1329], ["O", 0.1359, 0.311, 0.0862], ["O", 0.8618, 0.4001, 0.8649], ["Ta", 0.3978, 0.6989, 0.614], ["O", 0.2803, 0.5743, 0.1588], ["O", 0.2499, 0.6647, 0.6771], ["O", 0.0994, 0.1696, 0.8952], ["O", 0.8471, 0.0332, 0.323], ["Ta", 0.1748, 0.6938, 0.2254], ["O", 0.7056, 0.6329, 0.9815], ["O", 0.6381, 0.1888, 0.6584], ["O", 0.4213, 0.3898, 0.5752], ["O", 0.4123, 0.8453, 0.6797], ["Ta", 0.7428, 0.7417, 0.8443], ["O", 0.6404, 0.3332, 0.4723], ["O", 0.6359, 0.0152, 0.2662], ["O", 0.4072, 0.4357, 0.0076], ["Si", 0.7158, 0.2607, 0.5739], ["O", 0.608, 0.9208, 0.588], ["O", 0.5156, 0.324, 0.2982], ["Si", 0.53, 0.9495, 0.2219], ["O", 0.2956, 0.2504, 0.9355], ["O", 0.6629, 0.4293, 0.1255], ["Ta", 0.57, 0.181, 0.813], ["O", 0.2985, 0.066, 0.6054], ["O", 0.087, 0.0376, 0.7074], ["O", 0.4099, 0.9234, 0.4582], ["O", 0.5841, 0.5345, 0.3349], ["O", 0.0786, 0.7245, 0.8185], ["O", 0.1891, 0.4683, 0.4954], ["Ta", 0.6611, 0.3778, 0.2929], ["O", 0.4899, 0.1351, 0.4961], ["O", 0.2687, 0.6144, 0.9341], ["O", 0.1069, 0.6579, 0.3692], ["O", 0.3604, 0.2698, 0.1505], ["O", 0.2841, 0.4483, 0.7579], ["Ta", 0.161, 0.6359, 0.5249], ["Ta", 0.1457, 0.0723, 0.5575], ["Ta", 0.7854, 0.027, 0.9439], ["O", 0.3153, 0.2925, 0.3961], ["O", 0.9006, 0.5204, 0.045], ["Si", 0.3977, 0.2917, 0.0142], ["O", 0.7887, 0.8607, 0.956], ["O", 0.0032, 0.0686, 0.4795], ["Si", 0.4121, 0.4332, 0.7115], ["O", 0.4508, 0.6565, 0.0514], ["Si", 0.8747, 0.054, 0.4596], ["O", 0.9313, 0.035, 0.8804], ["Si", 0.0174, 0.1121, 0.8073], ["O", 0.0632, 0.4879, 0.8846], ["O", 0.4704, 0.086, 0.7459], ["Ta", 0.5977, 0.6948, 0.3643], ["O", 0.514, 0.8174, 0.2836], ["O", 0.1937, 0.9343, 0.4692], ["O", 0.5565, 0.9044, 0.0904], ["O", 0.6473, 0.0313, 0.875], ["O", 0.5867, 0.7925, 0.8926], ["O", 0.8337, 0.9406, 0.5307], ["Ta", 0.4531, 0.9951, 0.6036], ["O", 0.1438, 0.2415, 0.5319], ["O", 0.7473, 0.2119, 0.8583], ["O", 0.8653, 0.6832, 0.581], ["Ta", 0.222, 0.2323, 0.2136], ["Ta", 0.7457, 0.8165, 0.579], ["Si", 0.8286, 0.2953, 0.783], ["O", 0.7808, 0.0661, 0.1013], ["O", 0.1272, 0.3362, 0.316], ["O", 0.0695, 0.7295, 0.128], ["O", 0.521, 0.6906, 0.5043], ["O", 0.7222, 0.7551, 0.4239]]}, "run_times": ["r²SCAN and HSE06 on the channel's crystal in our DFT code (8 atoms): 8 s on 16 vCPUs (Intel Xeon).", "melt, quench and vibrations of the glass with PET-MAD, 6 runs (99 atoms): 1,942 to 2,043 s each on 4 vCPUs (AMD EPYC).", "r²SCAN relaxation of the glass in our DFT code, 6 runs (99 atoms): 217 to 488 s each on 16 vCPUs (AMD EPYC, Intel Xeon).", "levels of the glass in our DFT code, once with HSE06 and twice with dielectric-dependent PBE0, 6 runs (99 atoms): 219 to 528 s each on 16 vCPUs (AMD EPYC, Intel Xeon).", "melt and quench of the insulator on the channel with PET-MAD, 10 runs (279 atoms): 925 to 2,031 s each on 16 vCPUs (AMD EPYC, Intel Xeon).", "r²SCAN relaxation of the stack in our DFT code, 10 runs (375 atoms): 217 to 557 s each on 16 vCPUs (AMD EPYC, Intel Xeon)."]}